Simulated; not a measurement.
{"formula": "VNi6Zn5", "space_group": "Cmmm", "property": "electric field gradients and quadrupole couplings", "method": {"name": "r²SCAN", "program": "our DFT code", "known_error": "In our tests on 74 crystals, 83 quadrupole couplings of various elements lay typically 10% from the measured ones, and within 25% four times in five, though small ones can be far off."}, "notes": ["The gradients are for atoms at rest. Vzz is the tensor's principal value of largest size. A coupling is the size of eQVzz/h, for the isotope's tabulated quadrupole moment Q (Stone, IAEA, INDC(NDS)-0833, 2021). A site's number counts its element's sites in the structure's order."], "caution": "Some of these results are doubtful; see the notes after them.", "structure": {"cell": {"a": 4.122, "b": 12.366, "c": 5.477}, "sites": [["V", "2a", 0, 0, 0], ["Ni", "4l", 0, 0.5, 0.2438], ["Ni", "8n", 0, 0.1628, 0.2497], ["Zn", "2d", 0, 0, 0.5], ["Zn", "4i", 0, 0.3319, 0], ["Zn", "4j", 0, 0.3332, 0.5]], "relaxed_in": "r²SCAN", "starting_structure": "a calculated one from the Alexandria database"}, "values": {"sites": {"V": {"Vzz_1e21_V_per_m2": -0.62, "asymmetry": 0.17, "Vzz_axis": "along a", "isotope": "51V", "quadrupole_coupling_size_MHz": 0.777, "highest_NQR_line_MHz": 0.166}, "Ni1": {"Vzz_1e21_V_per_m2": 3.85, "asymmetry": 0.78, "isotope": "61Ni", "quadrupole_coupling_size_MHz": 15.1, "highest_NQR_line_MHz": 8.26}, "Ni2": {"Vzz_1e21_V_per_m2": 4.08, "asymmetry": 0.37, "isotope": "61Ni", "quadrupole_coupling_size_MHz": 16.0, "highest_NQR_line_MHz": 8.17}, "Zn1": {"Vzz_1e21_V_per_m2": 1.67, "asymmetry": 0.55, "isotope": "67Zn", "quadrupole_coupling_size_MHz": 4.93, "highest_NQR_line_MHz": 1.4}, "Zn2": {"Vzz_1e21_V_per_m2": 1.17, "asymmetry": 0.21, "isotope": "67Zn", "quadrupole_coupling_size_MHz": 3.45, "highest_NQR_line_MHz": 1.03}, "Zn3": {"Vzz_1e21_V_per_m2": -0.62, "asymmetry": 0.13, "isotope": "67Zn", "quadrupole_coupling_size_MHz": 1.84, "highest_NQR_line_MHz": 0.549}}}, "ground_state": {"method": "r²SCAN", "program": "our DFT code", "energy_above_hull_meV_per_atom": 30, "magnetic_order": "none"}, "notes_on_the_results": {"notes": ["By Löwdin's projections, V's d orbitals hold 4.06 electrons, and dxy + dx²−y² − (dxz + dyz)/2 − dz² is −0.06, with z along the axis of Vzz. These counts move charge from anions to cations, so they compare only between sites with like neighbours, and to about 0.03 electron. A positive imbalance makes Vzz more positive, but uneven p orbitals, which aren't counted, often outweigh it.", "The gradient at Ni1 and Ni2 is less sure than the known error says. In our repeats of gradients over 0.3 × 10²¹ V/m² that passed our other checks, our DFT code's and VASP's sizes differed by over a quarter at 17 of 48 sites of Ni and 12 of 44 of Ir, against 4% of all others.", "At Ni1, Ni2, Zn1, Zn2 and Zn3, a coarser mesh of k-points may change the gradient by up to a quarter, or by 0.04 × 10²¹ V/m² where it is small."]}, "run_times": {"this_property": ["Our DFT code, r²SCAN single point with electric field gradients (12 atoms, 1,344 k-points): 27 s on 16 vCPUs (AMD EPYC).", "Our DFT code, r²SCAN single point with electric field gradients (12 atoms, 648 k-points): 56 s on 4 vCPUs (AMD EPYC).", "Our DFT code, r²SCAN single point (12 atoms, 640 k-points): 75 s on 4 vCPUs (AMD EPYC).", "Together these used 16 vCPU-minutes."]}}